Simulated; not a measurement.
{"formula": "CaAlSi", "space_group": "P-6m2", "property": "optical response and colour of a metal", "method": {"name": "r²SCAN", "program": "dft", "known_error": "In our tests on 21 metals, its reflectance near 633 nm missed the measured one by 4 percentage points in the median, but by 19 to 28 in copper, TiN and AuAl₂, and in an earlier test by 38 in VN."}, "notes": ["The spectrum is that of independent particles, without local fields or spin–orbit coupling. The free electrons' damping isn't calculated, but taken as 0.1 eV. The transitions between bands are smeared by 0.1 eV, and their lifetimes, which would smooth peaks and dips, are left out.", "A reflectance is a flat surface's at normal incidence, and the colour is that of its mirror reflection in daylight. They and ε are means over polarisations. The film is free-standing and has that mean ε, and the sunlight is AM1.5G. The sphere is far smaller than the wavelength, and a value for a range is a mean over photon energy. The dip is the lowest clear local minimum from 390 to 750 nm, and its place is only rough.", "The lowest plasmon is taken as the first energy at which ε₁ rises through zero with an ε₂ under 2, or under 5 if that zero is sharp. The strongest peak of energy loss can lie far higher."], "values": {"unscreened_plasma_energy_of_free_electrons_eV": 4.34, "least_unscreened_plasma_energy_over_polarisations_eV": 3.56, "polarisation_of_plasmon_and_onset": "across c", "lowest_plasmon_eV": 0.96, "interband_onset_eV": 0.96, "width_of_clear_window_above_plasmon_eV": 0.0, "reflectance_percent": {"450 nm": 42, "550 nm": 42, "633 nm": 32, "650 nm": 30}, "permittivity_at_633_nm": {"ε1": 6.5, "ε2": 7.5}, "dip_in_reflectance": {"wavelength_nm": 690, "reflectance_percent": 27}, "interband_ε2": {"0.5 eV": 0.0, "0.75 eV": 0.0, "1 eV": 5.0, "1.25 eV": 22, "1.5 eV": 9.5, "2 eV": 7.4, "3 eV": 9.6, "5 eV": 6.8}, "colour_CIELAB": {"L*": 70, "a*": -9, "b*": -1, "C*": 9}, "sunlight_absorbed_by_an_opaque_piece_percent": 55, "daylight_through_a_10_nm_film_percent": 43, "width_of_hyperbolic_range_eV": 0.14, "absorption_of_a_small_sphere_in_water_um2_per_um3": {"400 to 700 nm": 14, "700 to 1350 nm": 11}, "mean_interband_ε2_from_800_to_2500_nm": 8.4}, "structure": {"cell": {"a": 4.193, "c": 4.396}, "sites": [["Ca", "1a", 0, 0, 0], ["Al", "1d", "1/3", "2/3", 0.5], ["Si", "1f", "2/3", "1/3", 0.5]], "relaxed_in": "r²SCAN", "starting_structure": "a calculated one from the Materials Project"}, "ground_state": {"method": "r²SCAN", "program": "dft", "energy_above_hull_meV_per_atom": 0, "magnetic_order": "none"}, "notes_on_the_results": {"notes": ["The free electrons' plasma energy is 4.34 eV (4.7 across c and 3.6 along c). The plasmon is given for light polarised across c, where the crystal conducts best. With the transitions between bands, the lowest plasmon lies at 0.96 eV, where that polarisation's ε₁ rises through zero and ε₂, with the free electrons' part, is 3.5. With such a loss a zero counts only if its width is under a fifth of its energy, and this one's is 0.08 eV, which depends on the assumed damping. By axis, the lowest plasmons are: 0.96 eV across c and 0.75 eV along c.", "Up to 8 eV, the mean ε₂ of the transitions between bands has local peaks of 25 at 1.2 eV, 17 at 2.7 eV and 22 at 3.6 eV. For light polarised across c, the ε₂ of the transitions between bands first reaches 1 at 0.96 eV. It is over 1 at the plasmon, so no clear window, in which it would stay under 1, opens there.", "At 633 nm, by axis, ε is 7.7 + 3.9i across c and 4.1 + 15i along c. Depending on the polarisation, it reflects 25% across c and 44% along c, a contrast of 19 points.", "Between 0.5 and 5 eV, a small sphere of it in water absorbs with its most prominent peak at 0.92 eV, where its cross-section for each volume is 21 μm² per μm³ and ε is −4.0 + 3.1i for the polarisation that absorbs most. By 5 eV that cross-section has risen further, to 71. The sphere's plasmon needs ε₁ near −3.5 and a small ε₂.", "From 0.78 eV to 0.92 eV the crystal is hyperbolic: ε₁ is negative for one polarisation and positive for another, and in both larger in size than ε₂. The loss matters least at 0.84 eV, where ε is −11 + 3.7i across c and 7.8 + 2.2i along c. Its lower end is set by the positive ε₁, where ε is 1.8 + 2.7i along c. Its upper end is set by the negative ε₁, where ε is −3.0 + 3.2i across c."]}, "run_times": {"this_property": ["r²SCAN single point with independent-particle optics (3 atoms, 1,210 k-points, 25 empty bands): 1.9 min on 4 vCPUs (AMD EPYC)."]}}